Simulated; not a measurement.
{"property": "hyperfine couplings of a paramagnetic defect, as ESR and ENDOR would see them", "host": "4H-SiC", "formula": "SiC", "defect": "As on a site of Si next to O on a site of C", "symbol": "As_Si–O_C", "charge": 2, "spin_S": "1/2", "lies_on": "the hexagonal site of C and the quasi-cubic site of Si", "method": "Every coupling is calculated by DFT, and not measured, in the plane-wave PAW program VASP 6.6.1 (a patched build), with the tensors as in Szász, Hornos, Marsman and Gali (Phys. Rev. B 88, 075202). Each is under its method's name: the screened hybrid HSE06; DD-PBE0, an unscreened hybrid with a share of 1/ε∞ = 0.151 of exact exchange (with ε∞ from r²SCAN in our DFT code); the meta-GGA r²SCAN; or the GGA PBEsol. With less exact exchange a trapped carrier tends to spread further. The cell has 160 sites, on r²SCAN's lattice from our DFT code, with the Γ point alone, a cutoff of 400 eV and the PAW files As_GW, C, O and Si_GW. The starting structure and the spin came from an earlier search over sites, shapes and spins, in r²SCAN and HSE06 in our DFT code. HSE06 relaxed it at that spin, aiming at forces under 0.05 eV/Å. Each method was then made self-consistent at that one structure and spin, from HSE06's orbitals. To show the one k-point's error, which is probably smaller in the hybrids, PBEsol was also run on a 2×2×2 Monkhorst–Pack mesh. The contact term includes VASP's perturbative term for the core's polarisation at C and O, which VASP finds with a GGA's potential in every method. It leaves out the frozen core's polarisation at As and Si. The calculation is scalar-relativistic, with no spin–orbit coupling, and so has no g shift and no orbital term. It has no vibrations either. Nuclear spins, moments and abundances are from EasySpin's table, after Stone (IAEA INDC(NDS)-0658 and 0650).", "lab_check": "For nuclei other than transition-metal guests' own, the method passed its check against 73 measured couplings of 45 centres: HSE06's median error in a coupling's size was 7%, with 65 within 30%. DD-PBE0's was 7%, r²SCAN's 10% and PBEsol's 19%. HSE06's median error in 16 measured quadrupole couplings' sizes was 8%, and 58 of 71 centres had the point group of their source's model. Signs weren't checked, and many of the measured values were read from abstracts or from others' tables. Another 8 measured centres have no finished calculation.", "known_error": "In tests in HSE06 on a few centres, the largest coupling of the atom with the most spin changed by up to 7% in a cell twice as large (5 centres, in SiC, AlN, Si₃N₄ and HfO₂), by up to 3% with a higher cutoff and finer grids (9 centres), and by under 1% when relaxed further (10). In the first two of those tests, weaker couplings changed by up to 11% and 6%. All of those were at the Γ point. For five more centres in smaller cells of InGaZnO₄, In₂O₃ and ZnO, three of them at a mean-value point, the higher cutoff and finer grids changed none by over 4%. In narrower gaps the spin reaches further, and the errors are larger: for Se⁺ in Si, in PBEsol, 512 sites on a mesh changed the nearest Si's coupling by about 20%, and a weaker one by over a factor of two. Each PAW file was tested on a few small radicals or free ions, against all-electron X2C in PySCF in the same functional, with the coupling's operator by our own code. Each isotope below has VASP's error in a for the worst test with s-like spin, and for the worst with pure p or d spin, whose a comes from polarisation alone, where there was such a test. Those errors are percentages of the all-electron HSE06 value, and a positive one lies on the side away from zero. With p or d spin, much of r²SCAN's and PBEsol's difference from HSE06 in a is this error in the core's treatment, so b and the atoms' spins compare the functionals more fairly. The field gradients weren't tested in that way. Quadrupole couplings of B, Zn, Ga, Ge and In may be somewhat off. Searching 61 defects again, with three times the random moves, found a lower state at 7 of their 183 stable charges (4%).", "definitions": "Couplings are for H = S·A·I, with the state's whole spin S, and include the sign of the isotope's magnetic moment. The isotropic part a is the contact term. The axial part b is half of the dipolar principal value of largest size, so an axial tensor has a + 2b along its axis and a − b across it. At g = 2, 28.0 MHz splits a line by 1 mT. Vzz is the electric field gradient's principal value of largest size, and η is |Vxx − Vyy|/|Vzz|. In the methods other than HSE06, b and Vzz are from the principal values whose axes lie nearest to HSE06's. An atom's spin is the net spin, in electrons, of all the space that is nearer to it than to any other atom, so a vacancy's is shared among its neighbours. The parts by angular momentum are those within its PAW sphere, which misses much of a diffuse orbital and can take in some of a neighbour's. Places are in Å from the defect's middle. They and the axes are in the Cartesian frame of the primitive cell below. A small v is a vacancy.", "structure_in_HSE06": {"in_words": "One As lies on a 4-fold site of Si, with 3 C at 1.90 Å. One O lies 0.46 Å from a 4-fold site of C, with 3 Si at 1.84 to 1.85 Å. Those two atoms are 2.56 Å apart.", "atoms_as_element_x_y_z_spin": ["As 0.00 1.20 0.44 0.46", "O 0.00 -1.20 -0.44 0.11", "Si 0.00 -0.85 -2.24 0.00", "Si 1.58 -1.75 0.34 0.01", "Si -1.59 -1.76 0.34 0.01", "C -1.59 1.96 -0.27 0.07", "C 1.59 1.96 -0.27 0.07", "C 0.00 1.05 2.33 0.08"]}, "spin_on_all_atoms_by_element": {"HSE06": {"As": 0.47, "C": 0.3, "O": 0.11, "Si": 0.12}, "DD-PBE0": {"As": 0.44, "C": 0.31, "O": 0.11, "Si": 0.13}, "r²SCAN": {"As": 0.45, "C": 0.31, "O": 0.11, "Si": 0.13}, "PBEsol": {"As": 0.39, "C": 0.35, "O": 0.11, "Si": 0.16}, "PBEsol on the mesh": {"As": 0.39, "C": 0.34, "O": 0.11, "Si": 0.15}}, "isotopes": {"⁷⁵As": {"I": "3/2", "γ/2π_MHz/T": 7.315, "Q_barn": 0.314, "natural_abundance_percent": 100.0, "tests_on_radicals": {"with s-like spin": {"all_electron_a_in_HSE06_MHz": 1127, "VASP's_error_percent": {"HSE06": 2, "r²SCAN": -3, "PBEsol": 3}}, "with pure p spin": {"all_electron_a_in_HSE06_MHz": -25.0, "VASP's_error_percent": {"HSE06": 43, "r²SCAN": 218, "PBEsol": -30}}, "VASP's_error_in_b_in_HSE06_percent": 1}}, "¹⁷O": {"I": "5/2", "γ/2π_MHz/T": -5.774, "Q_barn": -0.0256, "natural_abundance_percent": 0.038, "tests_on_radicals": {"with s-like spin": {"all_electron_a_in_HSE06_MHz": -275, "VASP's_error_percent": {"HSE06": 3, "r²SCAN": 15, "PBEsol": 6}}, "with pure p spin": {"all_electron_a_in_HSE06_MHz": -58.8, "VASP's_error_percent": {"HSE06": 5, "r²SCAN": 69, "PBEsol": 19}}, "VASP's_error_in_b_in_HSE06_percent": 2}}, "²⁹Si": {"I": "1/2", "γ/2π_MHz/T": -8.465, "natural_abundance_percent": 4.6832, "tests_on_radicals": {"with s-like spin": {"all_electron_a_in_HSE06_MHz": -416, "VASP's_error_percent": {"HSE06": 1, "r²SCAN": -5, "PBEsol": 2}}, "with pure p spin": {"all_electron_a_in_HSE06_MHz": -145, "VASP's_error_percent": {"HSE06": 3, "r²SCAN": -15, "PBEsol": 8}}, "VASP's_error_in_b_in_HSE06_percent": -1}}, "¹³C": {"I": "1/2", "γ/2π_MHz/T": 10.708, "natural_abundance_percent": 1.07, "tests_on_radicals": {"with s-like spin": {"all_electron_a_in_HSE06_MHz": 288, "VASP's_error_percent": {"HSE06": 1, "r²SCAN": 9, "PBEsol": 5}}, "with pure p spin": {"all_electron_a_in_HSE06_MHz": 83.2, "VASP's_error_percent": {"HSE06": 5, "r²SCAN": 40, "PBEsol": 19}}, "VASP's_error_in_b_in_HSE06_percent": 3}}}, "about_the_shells": "No symmetry was imposed on the runs. The approximate point group has those of the crystal's operations that keep the nearby atoms within 0.07 Å (0.2 Å in a flexible network, if its bonds match), and the main spins and their couplings within 15%, in HSE06 or on a mesh if one was run. Spins and tensors are averaged over it, since the supercell and its k-point often have less symmetry than the defect. Where they split like nuclei by more than that, the group found is too low. A shell is the nuclei of one element that lie about as far from the defect's middle and whose principal values match within about 5% of the largest, by symmetry or by chance. Its values are their mean, and its place, neighbours and axis are those of one of them. Only the defect's own atoms, those with the most spin and the most strongly coupled are given, and none that lies nearly as close to the defect's image in the next cell. The values are for one frozen structure, whose spin can be gathered on fewer atoms than ESR finds. A real centre that hops or tunnels between like distortions shows their average, and one on another of the host's sites may differ.", "approximate_point_group": "Cs", "shells": [{"nucleus": "⁷⁵As", "count": 1, "role": "the defect's own and the one with the most spin in HSE06", "place_Å": "0.00 1.20 0.44", "neighbours": "3 C at 1.90 Å", "spin_on_each_atom": {"HSE06": 0.465, "DD-PBE0": 0.443, "r²SCAN": 0.449, "PBEsol": 0.388, "PBEsol on the mesh": 0.393}, "spin_in_its_sphere_in_HSE06": {"s": 0.048, "p": 0.279, "d": 0.001}, "isotropic_a_MHz": {"HSE06": 1023, "DD-PBE0": 957, "r²SCAN": 1013, "PBEsol": 857, "PBEsol on the mesh": 854}, "axial_b_MHz": {"HSE06": 203, "DD-PBE0": 193, "r²SCAN": 197, "PBEsol": 168, "PBEsol on the mesh": 170}, "principal_values_in_HSE06_MHz": [1429, 821, 820], "axis_of_b_in_HSE06": "0.00 0.94 0.34", "quadrupole_coupling_eQVzz/h_MHz": {"HSE06": 5.01, "DD-PBE0": 5.0, "r²SCAN": 10.5, "PBEsol": -12.5, "PBEsol on the mesh": -11.6}, "η_in_HSE06": 0.74}, {"nucleus": "¹⁷O", "count": 1, "role": "the defect's own", "place_Å": "0.00 -1.20 -0.44", "from_the_nearest_atom_with_the_most_spin_Å": 2.56, "neighbours": "3 Si at 1.84 to 1.85 Å", "spin_on_each_atom": {"HSE06": 0.11, "DD-PBE0": 0.109, "r²SCAN": 0.111, "PBEsol": 0.107, "PBEsol on the mesh": 0.111}, "spin_in_its_sphere_in_HSE06": {"s": 0.012, "p": 0.067}, "isotropic_a_MHz": {"HSE06": -108, "DD-PBE0": -107, "r²SCAN": -112, "PBEsol": -106, "PBEsol on the mesh": -94.9}, "core's_part_of_a_in_HSE06_MHz": 10.4, "axial_b_MHz": {"HSE06": -14.1, "DD-PBE0": -13.9, "r²SCAN": -14.4, "PBEsol": -12.9, "PBEsol on the mesh": -14.2}, "principal_values_in_HSE06_MHz": [-136, -94.0, -94.0], "axis_of_b_in_HSE06": "0.00 0.92 0.40", "quadrupole_coupling_eQVzz/h_MHz": {"HSE06": 6.04, "DD-PBE0": 5.93, "r²SCAN": 5.97, "PBEsol": 5.61, "PBEsol on the mesh": 5.52}, "η_in_HSE06": 0.06}, {"nucleus": "²⁹Si", "count": 2, "place_Å": "-1.55 3.74 0.37", "from_the_nearest_atom_with_the_most_spin_Å": 2.97, "neighbours": "4 C at 1.86 to 1.89 Å", "spin_on_each_atom": {"HSE06": 0.024, "DD-PBE0": 0.024, "r²SCAN": 0.023, "PBEsol": 0.025, "PBEsol on the mesh": 0.025}, "spin_in_its_sphere_in_HSE06": {"s": 0.004, "p": 0.007, "d": 0.005}, "isotropic_a_MHz": {"HSE06": -29.9, "DD-PBE0": -29.6, "r²SCAN": -31.2, "PBEsol": -28.9, "PBEsol on the mesh": -25.5}, "axial_b_MHz": {"HSE06": -3.29, "DD-PBE0": -3.28, "r²SCAN": -3.37, "PBEsol": -3.12, "PBEsol on the mesh": -3.2}, "principal_values_in_HSE06_MHz": [-36.5, -27.0, -26.2], "axis_of_b_in_HSE06": "0.14 0.90 0.41"}, {"nucleus": "²⁹Si", "count": 1, "place_Å": "0.00 2.85 2.92", "from_the_nearest_atom_with_the_most_spin_Å": 2.98, "neighbours": "4 C at 1.87 to 1.89 Å", "spin_on_each_atom": {"HSE06": 0.023, "DD-PBE0": 0.023, "r²SCAN": 0.022, "PBEsol": 0.024, "PBEsol on the mesh": 0.025}, "spin_in_its_sphere_in_HSE06": {"s": 0.002, "p": 0.007, "d": 0.006}, "isotropic_a_MHz": {"HSE06": -21.5, "DD-PBE0": -20.7, "r²SCAN": -22.2, "PBEsol": -19.0, "PBEsol on the mesh": -20.6}, "axial_b_MHz": {"HSE06": -3.22, "DD-PBE0": -3.21, "r²SCAN": -3.27, "PBEsol": -3.04, "PBEsol on the mesh": -3.08}, "principal_values_in_HSE06_MHz": [-27.9, -18.7, -17.8], "axis_of_b_in_HSE06": "0.00 0.98 0.22"}, {"nucleus": "¹³C", "count": 1, "place_Å": "0.00 1.05 2.33", "from_the_nearest_atom_with_the_most_spin_Å": 1.9, "neighbours": "3 Si at 1.89 to 1.90 Å and 1 As at 1.90 Å", "spin_on_each_atom": {"HSE06": 0.077, "DD-PBE0": 0.079, "r²SCAN": 0.078, "PBEsol": 0.08, "PBEsol on the mesh": 0.079}, "spin_in_its_sphere_in_HSE06": {"s": 0.003, "p": 0.039}, "isotropic_a_MHz": {"HSE06": 9.47, "DD-PBE0": 8.46, "r²SCAN": 16.5, "PBEsol": 7.04, "PBEsol on the mesh": 7.44}, "core's_part_of_a_in_HSE06_MHz": -8.31, "axial_b_MHz": {"HSE06": 8.67, "DD-PBE0": 8.72, "r²SCAN": 9.17, "PBEsol": 8.41, "PBEsol on the mesh": 8.22}, "principal_values_in_HSE06_MHz": [26.8, 1.03, 0.56], "axis_of_b_in_HSE06": "0.00 0.66 0.75"}, {"nucleus": "¹³C", "count": 2, "place_Å": "-1.59 1.96 -0.27", "from_the_nearest_atom_with_the_most_spin_Å": 1.9, "neighbours": "3 Si at 1.89 to 1.91 Å and 1 As at 1.90 Å", "spin_on_each_atom": {"HSE06": 0.07, "DD-PBE0": 0.071, "r²SCAN": 0.07, "PBEsol": 0.073, "PBEsol on the mesh": 0.074}, "spin_in_its_sphere_in_HSE06": {"s": 0.002, "p": 0.035}, "isotropic_a_MHz": {"HSE06": 9.12, "DD-PBE0": 8.37, "r²SCAN": 16.1, "PBEsol": 7.55, "PBEsol on the mesh": 6.26}, "core's_part_of_a_in_HSE06_MHz": -7.41, "axial_b_MHz": {"HSE06": 7.91, "DD-PBE0": 7.94, "r²SCAN": 8.34, "PBEsol": 7.64, "PBEsol on the mesh": 7.86}, "principal_values_in_HSE06_MHz": [24.9, 1.5, 0.92], "axis_of_b_in_HSE06": "-0.37 0.93 0.04"}, {"nucleus": "¹³C", "count": 1, "place_Å": "0.00 2.80 4.79", "from_the_nearest_atom_with_the_most_spin_Å": 4.64, "neighbours": "4 Si at 1.87 to 1.89 Å", "spin_on_each_atom": {"HSE06": 0.022, "DD-PBE0": 0.023, "r²SCAN": 0.025, "PBEsol": 0.026, "PBEsol on the mesh": 0.025}, "spin_in_its_sphere_in_HSE06": {"s": 0.002, "p": 0.013}, "isotropic_a_MHz": {"HSE06": 12.2, "DD-PBE0": 12.0, "r²SCAN": 14.0, "PBEsol": 11.9, "PBEsol on the mesh": 11.5}, "core's_part_of_a_in_HSE06_MHz": -2.34, "axial_b_MHz": {"HSE06": 2.37, "DD-PBE0": 2.48, "r²SCAN": 2.64, "PBEsol": 2.69, "PBEsol on the mesh": 2.58}, "principal_values_in_HSE06_MHz": [16.9, 9.85, 9.71], "axis_of_b_in_HSE06": "0.00 0.37 0.93"}, {"nucleus": "¹³C", "count": 2, "place_Å": "-3.09 4.56 -0.27", "from_the_nearest_atom_with_the_most_spin_Å": 4.62, "neighbours": "4 Si at 1.86 to 1.90 Å", "spin_on_each_atom": {"HSE06": 0.018, "DD-PBE0": 0.018, "r²SCAN": 0.019, "PBEsol": 0.021, "PBEsol on the mesh": 0.023}, "spin_in_its_sphere_in_HSE06": {"s": 0.002, "p": 0.009}, "isotropic_a_MHz": {"HSE06": 12.7, "DD-PBE0": 12.8, "r²SCAN": 14.1, "PBEsol": 13.2, "PBEsol on the mesh": 10.8}, "core's_part_of_a_in_HSE06_MHz": -1.6, "axial_b_MHz": {"HSE06": 1.78, "DD-PBE0": 1.86, "r²SCAN": 1.97, "PBEsol": 1.99, "PBEsol on the mesh": 2.31}, "principal_values_in_HSE06_MHz": [16.2, 10.9, 10.9], "axis_of_b_in_HSE06": "-0.62 0.75 -0.21"}], "agreement_between_methods": {"about": "Each is against HSE06. The overlap is 1 − Σ|s − s′|/Σ(|s| + |s′|) over all atoms, and is 1 where their spins are the same. The counts and the mean are over the shells above that have a principal value of 5 MHz or more in HSE06, and the mean is of the changes' sizes, in the principal value whose axis lies nearest to that of HSE06's largest.", "DD-PBE0": {"overlap_of_the_atoms'_spins": 0.98, "shells_with_the_same_sign_of_a": "8 of 8", "same_strongest_shell": true, "mean_change_in_the_largest_principal_value_percent": 2}, "r²SCAN": {"overlap_of_the_atoms'_spins": 0.98, "shells_with_the_same_sign_of_a": "8 of 8", "same_strongest_shell": true, "mean_change_in_the_largest_principal_value_percent": 12}, "PBEsol": {"overlap_of_the_atoms'_spins": 0.92, "shells_with_the_same_sign_of_a": "8 of 8", "same_strongest_shell": true, "mean_change_in_the_largest_principal_value_percent": 8}}, "host_crystal": {"space_group": "P6_3mc", "primitive_cell_Å": ["3.0779 0.0000 0.0000", "-1.5390 2.6655 0.0000", "0.0000 0.0000 10.0772"], "supercell_matrix": [[0, 4, 0], [2, -1, -1], [-5, -2, 0]], "nearest_image_Å": 12.3}, "run_times": ["a rough start in PBEsol or PBEsol+U, an HSE06 relaxation, and the couplings in HSE06 and then in the three other methods, and in PBEsol on a mesh, in VASP (160 atoms): 3,098 s on 16 vCPUs (Intel Xeon)."]}